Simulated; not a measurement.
{"formula": "SnS2", "space_group": "P6_3mc", "property": "point defect", "of": {"defect": "F on S's site", "site": ["S", "2b", "1/3", "2/3", 0.3774]}, "method": {"name": "r²SCAN+rVV10 supercell at one k-point, searched from several starting structures in PBEsol, corrected for its size, and set against HSE06's band edges", "program": "VASP 6.6.1, with our DFT code for the band edges and the permittivity, and pydefect 0.10.1 for the correction", "known_error": "Twenty donors' levels were 0.15 eV from measured ones on average, but the seven deeper than 0.1 eV were 0.4 off and the worst 1.4; formation energies were 0.5 eV off for Schottky and Frenkel pairs, nearly all in halides, and a like calculation of neutral oxygen vacancies was 0.8 eV off."}, "notes": ["Only the nearest neighbours are listed, so longer bonds may be left out.", "The remaining notes are on the crystal's structure and ground state.", "The gap in r²SCAN+rVV10 is typically 20 to 30% too narrow, by our tests."], "caution": "Some of these results are doubtful; see the notes after them.", "structure": {"cell": {"a": 3.661, "c": 11.943}, "sites": [["Sn", "2b", "1/3", "2/3", 0], ["S", "2a", 0, 0, 0.1227], ["S", "2b", "1/3", "2/3", 0.3774]], "relaxed_in": "r²SCAN+rVV10", "starting_structure": "a calculated one from the Materials Project"}, "values": {"host_band_gap_eV": 2.15, "stable_charges": [1, 0], "further_charges_may_be_stable": true, "transition_levels": [{"charges": "+1/0", "above_valence_band_eV": null, "below_conduction_band_eV": null}], "formation_energy_with_fermi_level_at_valence_band_top_eV": {"+1": -0.99, "0": null, "-1": 3.25}, "formation_energy_with_fermi_level_in_mid_gap_eV": 0.09, "growth_for_these_energies": {"favours_the_defect": "most", "chemical_potentials_from_elements_at_0_K_eV": {"F": -3.4, "S": -0.52}, "in_equilibrium_with": ["solid Sn₂S₃ from the Materials Project", "solid Sn₃F₈ from the Materials Project"]}, "unpaired_electrons": {"+1": 0, "0": 1}}, "ground_state": {"method": "r²SCAN+rVV10", "program": "our DFT code", "energy_above_hull_meV_per_atom": 0, "magnetic_order": "none"}, "notes_on_the_results": {"notes": ["Charges from +1 to −1 were calculated, in a supercell of 54 atoms whose images lie 11.0 Å apart. There, at one mean-value k-point, away from Γ, VASP relaxed ten defect structures with PBEsol, and then, with r²SCAN+rVV10, the best at each charge that the defect held. A relaxation stops, often at its first step in the second functional, once it is predicted to gain under 4 meV more in the first or 8 meV in the second, and that gain is counted. One that runs out of steps may have up to 50 meV left. The size correction (after Kumagai and Oba) uses a static permittivity of 5.5 to 16.8 by axis. Of two sites it is on the one that is lowest at a charge of +1, by 0.01 eV in PBEsol. Its other charges were started only there, and on another site its levels may differ.", "Aligned by the mean electrostatic potential, HSE06's valence-band top lies 0.39 eV below r²SCAN+rVV10's, and its conduction-band bottom 0.19 eV above r²SCAN+rVV10's, whose gap is 1.57 eV with the supercell's settings. These values leave out spin–orbit coupling, which hardly changes the ground state's gap. Unless it is said below, a deep level stays put while those edges move, so its depth changes by that edge's shift.", "It isn't known whether the defect can turn negative.", "At a charge of +1, it has 3 Sn at 2.34 to 2.47 Å, where S had 3 Sn at 2.57 Å, and lies 0.6 Å off the site. At a charge of 0 the defect has the localised electron. 32% of its orbital is on one Sn, with 40% in all on four S nearby. The Sn's 5 bonds to S, of 2.51 to 2.55 Å, lengthen by between 0.04 and 0.11 Å. Farther out, one F at 2.47 Å moves most, by 0.26 Å.", "At a charge of −1 it or the atoms near it can rearrange, but the best such structure that was found misses being stable by 0.32 eV where it comes nearest: it has 3 Sn at 2.23 to 2.71 Å, where S had 3 Sn at 2.57 Å, and lies 0.8 Å off the site.", "The following capture's numbers are only for information, and aren't settled, since the energy of one of its two charges isn't. At a charge of 0 the defect can capture a hole from the valence-band top, which frees 1.77 eV. The atoms then move, by 2.9 amu^½ Å in mass-weighted distance, and give 0.49 eV to phonons, so the emission peaks at 1.28 eV. Of that relaxation, 0.15 eV is the correction for the cell's size, mostly for the ions' polarisation beyond it. The motion and its forces are only those within the cell. By the forces that set off that motion, the phonons' mean energy is 30 meV, and so the Huang–Rhys factor is 16. That makes the band 0.28 eV wide at half its height in the cold, and 0.39 eV at 300 K. The two states' parabolas cross 0.84 eV up, which is the classical barrier to capture without light. Any error in HSE06's gap passes into these energies.", "At a charge of 0 the electron is loosely trapped. In our tests such ones came out up to 1.1 eV deeper than in HSE06, so that charge's energy and levels aren't settled.", "These numbers aren't settled, and are only for information. With the Fermi level at the valence-band top, the formation energy came out at 0.78 eV at a charge of 0. A localised carrier's energy is from an orbital of the distorted cell without it, and moves with its band edge from r²SCAN to HSE06. Counted from the valence-band top, the runs put the level (+1/0) at 1.77 eV.", "F₂ is taken as no richer than at 1000 K and 1 bar, and all else is at 0 K. With the Fermi level less than 0.99 eV above the valence-band top its energy is below zero, so it would form until it had pushed the Fermi level back."]}, "run_times": {"this_property": ["Our DFT code, r²SCAN single point, 2 runs (6 atoms): 9 s (98 k-points) and 13 s (400 k-points) on 4 vCPUs (Intel Xeon).", "Our DFT code, r²SCAN single point with band energies, 4 runs (6 atoms): from 7 s (192 k-points, bands at 4 k-points) to 19 s (98 k-points, bands at 64 k-points) on 4 vCPUs, summing to 45 s.", "Our DFT code, HSE06 single point with band energies (6 atoms, 98 k-points, bands at 4 k-points): 38 s on 16 vCPUs (AMD EPYC).", "Our DFT code, r²SCAN DFPT Γ-point phonons, permittivity and Born charges with their ground state (6 atoms, 192 k-points, further k-points of its own for the field's response): 18 s on 16 vCPUs (AMD EPYC).", "pydefect, finite-size charge corrections, 13 runs: 2 to 5 s each on 4 vCPUs (AMD EPYC), summing to 36 s.", "Its runs, timed or not, include those on the perfect crystal, and any on an element, but not those behind its hull of competing phases."]}}